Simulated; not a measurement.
{"series": "Responses to fields and strains: ZrO2 with n uncompensated anion vacancies, in a cell of 32 formula units, as a (001) film at 0% strain", "what_changes": "the number n", "about": "These values are gathered from the members' own records, and the series may have further members that aren't given here. A pair of members is compared in the methods that have both. The methods disagree on it if two put it in opposite orders, each by more than any stated margin, and it's otherwise too close to tell if one is within that margin. Signs are counted likewise. A percentage is null where the mean size is within the margin. Agreement between methods doesn't show that they're right.", "quantities": [{"quantity": "the polar phase's static permittivity normal to the film", "methods_and_checks": ["DFT, for one domain at 0 K, from structures that the learned potential PET-MAD proposed. Each functional has its own relaxations. Against measurements, the static permittivity of stress-free cells in r²SCAN+rVV10 had errors of −31 to +145% (8 values) in HfO2 and its alloys and −11 to +27% (6 values) in ZrO2 and its alloys."], "members": [{"member": "n = 0 (Zr32O64)", "r²SCAN+rVV10": 26.7, "r²SCAN": 27.6, "PBEsol": 27.4, "LDA": 25.5}, {"member": "n = 1 (Zr32O63)", "r²SCAN+rVV10": 26.8, "r²SCAN": 27.6, "PBEsol": 27.4, "LDA": 25.5}, {"member": "n = 2 (Zr32O62)", "r²SCAN+rVV10": 26.5, "r²SCAN": 27.4, "PBEsol": 27.1, "LDA": 25.3}], "agreement": {"margin": 0.3, "all methods": {"on_each_member's_sign": {"agree": 3, "disagree": 0}, "on_each_pair's_order": {"agree": 0, "disagree": 0, "too_close_to_tell": 3}}, "r²SCAN against r²SCAN+rVV10": {"on_each_member's_sign": {"agree": 3, "disagree": 0}, "on_each_pair's_order": {"agree": 0, "disagree": 0, "too_close_to_tell": 3}, "mean_difference": 0.867, "mean_absolute_difference_as_percent_of_the_mean_size": 3.3, "mean_absolute_difference_in_changes_between_members_as_percent_of_their_mean_size": null}, "PBEsol against r²SCAN+rVV10": {"on_each_member's_sign": {"agree": 3, "disagree": 0}, "on_each_pair's_order": {"agree": 0, "disagree": 0, "too_close_to_tell": 3}, "mean_difference": 0.633, "mean_absolute_difference_as_percent_of_the_mean_size": 2.4, "mean_absolute_difference_in_changes_between_members_as_percent_of_their_mean_size": null}, "LDA against r²SCAN+rVV10": {"on_each_member's_sign": {"agree": 3, "disagree": 0}, "on_each_pair's_order": {"agree": 0, "disagree": 0, "too_close_to_tell": 3}, "mean_difference": -1.23, "mean_absolute_difference_as_percent_of_the_mean_size": 4.6, "mean_absolute_difference_in_changes_between_members_as_percent_of_their_mean_size": null}}}, {"quantity": "the polar phase's e33, in C/m²", "methods_and_checks": ["DFT, for one domain at 0 K, from structures that the learned potential PET-MAD proposed. Each functional has its own relaxations. Signs are for an axis along the polarisation, as counted from the fluorite structure. This quantity wasn't checked against measurements in HfO2 or ZrO2."], "members": [{"member": "n = 0 (Zr32O64)", "r²SCAN+rVV10": -1.66, "r²SCAN": -1.49, "PBEsol": -1.57, "LDA": -1.78}, {"member": "n = 1 (Zr32O63)", "r²SCAN+rVV10": -1.85, "r²SCAN": -1.65, "PBEsol": -1.74, "LDA": -1.99}, {"member": "n = 2 (Zr32O62)", "r²SCAN+rVV10": -2.03, "r²SCAN": -1.82, "PBEsol": -1.92, "LDA": -2.17}], "agreement": {"margin": 0.015, "all methods": {"on_each_member's_sign": {"agree": 3, "disagree": 0}, "on_each_pair's_order": {"agree": 3, "disagree": 0}}, "r²SCAN against r²SCAN+rVV10": {"on_each_member's_sign": {"agree": 3, "disagree": 0}, "on_each_pair's_order": {"agree": 3, "disagree": 0}, "mean_difference": 0.193, "mean_absolute_difference_as_percent_of_the_mean_size": 10.5, "mean_absolute_difference_in_changes_between_members_as_percent_of_their_mean_size": 10.8}, "PBEsol against r²SCAN+rVV10": {"on_each_member's_sign": {"agree": 3, "disagree": 0}, "on_each_pair's_order": {"agree": 3, "disagree": 0}, "mean_difference": 0.103, "mean_absolute_difference_as_percent_of_the_mean_size": 5.6, "mean_absolute_difference_in_changes_between_members_as_percent_of_their_mean_size": 5.4}, "LDA against r²SCAN+rVV10": {"on_each_member's_sign": {"agree": 3, "disagree": 0}, "on_each_pair's_order": {"agree": 3, "disagree": 0}, "mean_difference": -0.133, "mean_absolute_difference_as_percent_of_the_mean_size": 7.2, "mean_absolute_difference_in_changes_between_members_as_percent_of_their_mean_size": 5.4}}}, {"quantity": "the polar phase's d33 with its plane clamped, in pm/V", "methods_and_checks": ["DFT, for one domain at 0 K, from structures that the learned potential PET-MAD proposed. Each functional has its own relaxations. Signs are for an axis along the polarisation, as counted from the fluorite structure. This quantity wasn't checked against measurements in HfO2 or ZrO2."], "members": [{"member": "n = 0 (Zr32O64)", "r²SCAN+rVV10": -4.42, "r²SCAN": -3.91, "PBEsol": -4.3, "LDA": -4.77}, {"member": "n = 1 (Zr32O63)", "r²SCAN+rVV10": -5.21, "r²SCAN": -4.55, "PBEsol": -5.06, "LDA": -5.68}, {"member": "n = 2 (Zr32O62)", "r²SCAN+rVV10": -6.07, "r²SCAN": -5.28, "PBEsol": -5.93, "LDA": -6.64}], "agreement": {"margin": 0.05, "all methods": {"on_each_member's_sign": {"agree": 3, "disagree": 0}, "on_each_pair's_order": {"agree": 3, "disagree": 0}}, "r²SCAN against r²SCAN+rVV10": {"on_each_member's_sign": {"agree": 3, "disagree": 0}, "on_each_pair's_order": {"agree": 3, "disagree": 0}, "mean_difference": 0.653, "mean_absolute_difference_as_percent_of_the_mean_size": 12.5, "mean_absolute_difference_in_changes_between_members_as_percent_of_their_mean_size": 17.0}, "PBEsol against r²SCAN+rVV10": {"on_each_member's_sign": {"agree": 3, "disagree": 0}, "on_each_pair's_order": {"agree": 3, "disagree": 0}, "mean_difference": 0.137, "mean_absolute_difference_as_percent_of_the_mean_size": 2.6, "mean_absolute_difference_in_changes_between_members_as_percent_of_their_mean_size": 1.8}, "LDA against r²SCAN+rVV10": {"on_each_member's_sign": {"agree": 3, "disagree": 0}, "on_each_pair's_order": {"agree": 3, "disagree": 0}, "mean_difference": -0.463, "mean_absolute_difference_as_percent_of_the_mean_size": 8.9, "mean_absolute_difference_in_changes_between_members_as_percent_of_their_mean_size": 13.3}}}, {"quantity": "the tetragonal phase's static permittivity normal to the film, with its fourfold axis in the film's plane", "methods_and_checks": ["DFT, for one domain at 0 K, from structures that the learned potential PET-MAD proposed. Each functional has its own relaxations. Against measurements, the static permittivity of stress-free cells in r²SCAN+rVV10 had errors of −31 to +145% (8 values) in HfO2 and its alloys and −11 to +27% (6 values) in ZrO2 and its alloys."], "members": [{"member": "n = 0 (Zr32O64)", "r²SCAN+rVV10": 69.7, "r²SCAN": 81.7, "PBEsol": 76.4, "LDA": 58.3}, {"member": "n = 1 (Zr32O63)", "r²SCAN+rVV10": 69.4, "r²SCAN": 80.3, "PBEsol": 77.1, "LDA": 59.4}, {"member": "n = 2 (Zr32O62)", "r²SCAN+rVV10": 68.3, "r²SCAN": 78.2, "PBEsol": 76.8, "LDA": 59.7}], "agreement": {"margin": 0.6, "all methods": {"on_each_member's_sign": {"agree": 3, "disagree": 0}, "on_each_pair's_order": {"agree": 0, "disagree": 2, "too_close_to_tell": 1}}, "r²SCAN against r²SCAN+rVV10": {"on_each_member's_sign": {"agree": 3, "disagree": 0}, "on_each_pair's_order": {"agree": 2, "disagree": 0, "too_close_to_tell": 1}, "mean_difference": 10.9, "mean_absolute_difference_as_percent_of_the_mean_size": 15.8, "mean_absolute_difference_in_changes_between_members_as_percent_of_their_mean_size": 150.0}, "PBEsol against r²SCAN+rVV10": {"on_each_member's_sign": {"agree": 3, "disagree": 0}, "on_each_pair's_order": {"agree": 0, "disagree": 0, "too_close_to_tell": 3}, "mean_difference": 7.63, "mean_absolute_difference_as_percent_of_the_mean_size": 11.0, "mean_absolute_difference_in_changes_between_members_as_percent_of_their_mean_size": 128.6}, "LDA against r²SCAN+rVV10": {"on_each_member's_sign": {"agree": 3, "disagree": 0}, "on_each_pair's_order": {"agree": 0, "disagree": 1, "too_close_to_tell": 2}, "mean_difference": -10.0, "mean_absolute_difference_as_percent_of_the_mean_size": 14.5, "mean_absolute_difference_in_changes_between_members_as_percent_of_their_mean_size": 200.0}}}, {"quantity": "the monoclinic phase's static permittivity normal to the film, with its long axis (when stress-free) along the film's normal and its twofold axis in the film's plane", "methods_and_checks": ["DFT, for one domain at 0 K, from structures that the learned potential PET-MAD proposed. Each functional has its own relaxations. Against measurements, the static permittivity of stress-free cells in r²SCAN+rVV10 had errors of −31 to +145% (8 values) in HfO2 and its alloys and −11 to +27% (6 values) in ZrO2 and its alloys."], "members": [{"member": "n = 0 (Zr32O64)", "r²SCAN+rVV10": 16.4, "r²SCAN": 16.8, "PBEsol": 17.0, "LDA": 16.0}, {"member": "n = 1 (Zr32O63)", "r²SCAN+rVV10": 16.4, "r²SCAN": 16.7, "PBEsol": 16.9, "LDA": 16.0}, {"member": "n = 2 (Zr32O62)", "note": "Its own record lists a doubt. In LDA the monoclinic phase's gap is under 0.6 eV, where a functional's error in the gap can weigh heavily on the responses.", "r²SCAN+rVV10": 16.6, "r²SCAN": 16.9, "PBEsol": 17.3, "LDA": 16.5}], "agreement": {"margin": 0.2, "all methods": {"on_each_member's_sign": {"agree": 3, "disagree": 0}, "on_each_pair's_order": {"agree": 0, "disagree": 0, "too_close_to_tell": 3}}, "r²SCAN against r²SCAN+rVV10": {"on_each_member's_sign": {"agree": 3, "disagree": 0}, "on_each_pair's_order": {"agree": 0, "disagree": 0, "too_close_to_tell": 3}, "mean_difference": 0.333, "mean_absolute_difference_as_percent_of_the_mean_size": 2.0, "mean_absolute_difference_in_changes_between_members_as_percent_of_their_mean_size": null}, "PBEsol against r²SCAN+rVV10": {"on_each_member's_sign": {"agree": 3, "disagree": 0}, "on_each_pair's_order": {"agree": 0, "disagree": 0, "too_close_to_tell": 3}, "mean_difference": 0.6, "mean_absolute_difference_as_percent_of_the_mean_size": 3.6, "mean_absolute_difference_in_changes_between_members_as_percent_of_their_mean_size": null}, "LDA against r²SCAN+rVV10": {"on_each_member's_sign": {"agree": 3, "disagree": 0}, "on_each_pair's_order": {"agree": 0, "disagree": 0, "too_close_to_tell": 3}, "mean_difference": -0.3, "mean_absolute_difference_as_percent_of_the_mean_size": 1.8, "mean_absolute_difference_in_changes_between_members_as_percent_of_their_mean_size": null}}}]}